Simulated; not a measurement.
{"formula": "RaGdAgSe3", "space_group": "Cmcm", "property": "Mössbauer parameters", "of": {"nucleus": "155Gd"}, "method": {"name": "r²SCAN+rVV10", "program": "dft", "known_error": "In our tests its isomer shifts missed 17 measured ones by 0.02 mm/s on average, of a range of 0.7."}, "notes": ["The parameters are for atoms at rest. Velocities are for the γ ray of 86.5 keV. The coupling is eQVzz, for the ground level's tabulated quadrupole moment Q of +1270 mb (Stone, IAEA, INDC(NDS)-0833, 2021).", "The isomer shift is against a source in SmPd₃, from the density at the nucleus by a straight line that is fitted to the measured shifts of 17 sites. Thirteen of those sites are in closely related silicides, and none is in an oxide. In our tests on three metals, Vzz was 0.4 to 1.6 times the measured one.", "Spin–orbit coupling is left out, which can move the gradients at and beside Gd. In our tests it moved some heavy elements' by next to nothing, and Bi's in Bi₂Se₃ by over half.", "The gradients are those of the magnetic state, whose order, uneven filling of the orbitals or slight distortion can give a site a gradient or an asymmetry that the structure's symmetry forbids.", "The remaining notes are on the crystal's structure and ground state.", "Nearly all the compounds of Ra from which the hull is built are copies of like elements' compounds, so a missing competing phase is likelier than usual.", "The gap in r²SCAN+rVV10 is typically 20 to 30% too narrow, by our tests.", "r²SCAN+rVV10 can choose the wrong magnetic order, or give one to a crystal that really has none."], "values": {"sites": {"Gd": {"isomer_shift_mm_per_s": 0.56, "quadrupole_coupling_mm_per_s": 2.21, "Vzz_1e21_V_per_m2": 5.01, "asymmetry": 0.17, "Vzz_axis": "at 62° to its shortest bond (to Se)"}}}, "structure": {"cell": {"a": 4.312, "b": 14.391, "c": 10.788}, "sites": [["Ag", "4c", 0, 0.4673, 0.25], ["Ra", "4c", 0, 0.7487, 0.25], ["Gd", "4a", 0, 0, 0], ["Se", "4c", 0, 0.0741, 0.25], ["Se", "8f", 0, 0.3652, 0.049]], "relaxed_in": "r²SCAN+rVV10", "starting_structure": "a guess, made by putting other elements into another crystal's structure, with its cell estimated from like compounds, by learned potentials and a fit to DFT's volumes"}, "ground_state": {"method": "r²SCAN+rVV10", "program": "dft", "energy_above_hull_meV_per_atom": 0, "magnetic_order": "antiferromagnetic"}, "notes_on_the_results": {"notes": ["No hyperfine field is given, since in our tests at Eu and Gd its contact part was 3 to 8 times the whole measured field."]}, "run_times": {"this_property": ["r²SCAN+rVV10 single point with electric field gradients (24 atoms, 72 k-points, spin-polarised): 2.5 min on 16 vCPUs (Intel Xeon)."]}}